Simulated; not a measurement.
{"formula": "Ba4PdTaO8", "space_group": "Cmmm", "property": "orbital make-up of the electronic states", "method": {"name": "r²SCAN, with Löwdin's projections of the states", "program": "our DFT code", "known_error": "In our tests on 61 crystals, our DFT code and VASP agreed within 0.05 eV on a centre and 1 point on a share nine times in ten, but another choice of orbitals often changes a share by 10 to 60% of itself, and typically moves a centre by 0.1 eV, or by 0.3 for an early metal's d and 0.7 for a metal's p."}, "notes": ["Our DFT code projects the states on free atoms' orbitals, made orthogonal by Löwdin's method, and our own script averages over energy, so counts and shares are approximate.", "A shell's centre is the mean energy of the middle 80% of its filled states, over all its element's atoms, and its marks are the means around their 10% and 90% points. Its count includes its share of the bonds, so a formally empty shell has one too.", "What a shell has below the lowest energy that is counted, as in the 2s bands of N, O and F, is left out, so its count can be short.", "Energies are from the valence-band top, and states are counted down to −12 eV, or −17 for Ba 5p. A shell may have gaps between its marks, so its centre is a mean and needn't be a level. Weight in a distant band can pull a mark far out, and the centre too.", "The shares of the highest filled and the lowest empty state are means over any states that are degenerate with them. Those within 0.3 eV can differ, since a flatter band nearby can outweigh that state.", "The rest of the states lies in shells that aren't named, such as most elements' outer s, or in no orbital, as between the atoms. Most metals' empty p shells aren't projected on, so their neighbours' counts and shares take in part of that weight.", "The empty d shell of Ba is projected on for the shares, and not for the counts.", "The d shell of Ba is wide enough to take in part of the neighbours' states, so its weight in the filled states can be too high.", "These states are calculated without spin–orbit coupling, which would split Ba 5p and Ta 5d.", "The remaining notes are on the crystal's structure and ground state.", "r²SCAN can choose the wrong magnetic order, or give one to a crystal that really has none."], "caution": "The crystal's structure or ground state is in some doubt; see the notes after the results.", "values": {"filled_shells": {"Ba 5p": {"electrons_per_atom": 5.9, "centre_eV": -11.78, "lower_mark_eV": -12.2, "upper_mark_eV": -10.8}, "Pd 4d": {"electrons_per_atom": 8.2, "centre_eV": -3.28, "lower_mark_eV": -5.4, "upper_mark_eV": -0.7}, "Ta 5d": {"electrons_per_atom": 2.4, "centre_eV": -4.46, "lower_mark_eV": -5.9, "upper_mark_eV": -3.2}, "O 2p": {"electrons_per_atom": 5.1, "centre_eV": -2.86, "lower_mark_eV": -5.1, "upper_mark_eV": -1.3}}, "shares_within_0.3_eV_of_the_valence_band_top_percent": {"Pd 4d": 46, "O 2p": 41, "Ta 5d": 4, "the rest": 8}, "shares_within_0.3_eV_of_the_conduction_band_bottom_percent": {"Pd 4d": 47, "O 2p": 36, "Ta 5d": 3, "Ba 5d": 3, "the rest": 10}, "shares_of_the_highest_filled_state_percent": {"O 2p": 47, "Pd 4d": 44, "Ta 5d": 1, "the rest": 8}, "shares_of_the_lowest_empty_state_percent": {"Pd 4d": 53, "O 2p": 28, "Ta 5d": 5, "Ba 5d": 2, "the rest": 12}}, "structure": {"cell": {"a": 5.856, "b": 13.178, "c": 5.847}, "sites": [["Ba", "4i", 0, 0.3546, 0], ["Ba", "4j", 0, 0.1434, 0.5], ["Pd", "2a", 0, 0, 0], ["Ta", "2c", 0.5, 0, 0.5], ["O", "4i", 0, 0.1561, 0], ["O", "4j", 0, 0.3468, 0.5], ["O", "8o", 0.2615, 0, 0.2614]], "relaxed_in": "r²SCAN", "starting_structure": "a calculated one, made by putting other elements into a structure from the Materials Project or the Crystallography Open Database and relaxing it with the learned potential PET-OMat"}, "ground_state": {"method": "r²SCAN", "program": "our DFT code", "energy_above_hull_meV_per_atom": 11, "magnetic_order": "antiferromagnetic"}, "notes_on_the_results": {"notes": ["The highest energy at which Ba 5p holds most of the states is −11.39 eV, and the next band begins 4.90 eV above that.", "The remaining notes are on the crystal's structure and ground state.", "Without a U, the gap in r²SCAN of a compound with moments on an open d shell can be several times too narrow."]}, "run_times": {"this_property": ["Our DFT code, r²SCAN single point with density of states, 2 runs (28 atoms, 60 k-points, 480-point k-mesh for the density of states, spin-polarised): 3.0 min each on 16 vCPUs (AMD EPYC).", "Of these, the runs added for the analysis of the shells (methods run: r²SCAN) used 49 vCPU-minutes.", "Of these, the runs added for the analysis of the band edges (methods run: r²SCAN) used 48 vCPU-minutes.", "A calculation may also rest on runs that weren't added for it."]}}